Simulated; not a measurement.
{"formula": "Li3SbSe3", "space_group": "R3c", "property": "orbital make-up of the electronic states", "method": {"name": "r²SCAN, with Löwdin's projections of the states", "program": "our DFT code", "known_error": "In our tests on 61 crystals, our DFT code and VASP agreed within 0.05 eV on a centre and 1 point on a share nine times in ten, but another choice of orbitals often changes a share by 10 to 60% of itself, and typically moves a centre by 0.1 eV, or by 0.3 for an early metal's d and 0.7 for a metal's p."}, "notes": ["Our DFT code projects the states on free atoms' orbitals, made orthogonal by Löwdin's method, and our own script averages over energy, so counts and shares are approximate.", "A shell's centre is the mean energy of the middle 80% of its filled states, over all its element's atoms, and its marks are the means around their 10% and 90% points. Its count includes its share of the bonds, so a formally empty shell has one too.", "Energies are from the valence-band top, and states are counted down to −17 eV. A shell may have gaps between its marks, so its centre is a mean and needn't be a level. Weight in a distant band can pull a mark far out, and the centre too.", "The shares of the highest filled and the lowest empty state are means over any states that are degenerate with them. Those within 0.3 eV can differ, since a flatter band nearby can outweigh that state.", "The rest of the states lies in shells that aren't named, such as most elements' outer s, or in no orbital, as between the atoms. Most metals' empty p shells aren't projected on, so their neighbours' counts and shares take in part of that weight.", "These states are calculated without spin–orbit coupling, which would split Sb 5p and Se 4p.", "The remaining notes are on the crystal's structure and ground state.", "The gap in r²SCAN is typically 20 to 30% too narrow, by our tests."], "caution": "The crystal's structure or ground state is in some doubt; see the notes after the results.", "values": {"filled_shells": {"Sb 5s": {"electrons_per_atom": 1.8, "centre_eV": -8.12, "lower_mark_eV": -12.8, "upper_mark_eV": -1.7}, "Sb 5p": {"electrons_per_atom": 2.6, "centre_eV": null, "lower_mark_eV": null, "upper_mark_eV": -0.5}, "Se 4p": {"electrons_per_atom": 4.9, "centre_eV": -1.66, "lower_mark_eV": -3.7, "upper_mark_eV": -0.4}}, "shares_within_0.3_eV_of_the_valence_band_top_percent": {"Se 4p": 74, "Sb 5p": 14, "Sb 5s": 8, "the rest": 3}, "shares_within_0.3_eV_of_the_conduction_band_bottom_percent": {"Sb 5p": 43, "Se 4p": 31, "Sb 5s": 6, "the rest": 20}, "shares_of_the_highest_filled_state_percent": {"Se 4p": 74, "Sb 5p": 15, "Sb 5s": 8, "the rest": 2}, "shares_of_the_lowest_empty_state_percent": {"Sb 5p": 41, "Se 4p": 31, "Sb 5s": 9, "the rest": 19}}, "structure": {"cell": {"a": 11.251, "c": 8.812}, "sites": [["Li", "18b", 0.0215, 0.3987, 0], ["Sb", "6a", 0, 0, 0.4504], ["Se", "18b", 0.0955, 0.5486, 0.2481]], "relaxed_in": "r²SCAN", "starting_structure": "a calculated one, made by putting other elements into a structure from the Materials Project or the Crystallography Open Database and relaxing it with the learned potential PET-OMat"}, "ground_state": {"method": "r²SCAN", "program": "our DFT code", "energy_above_hull_meV_per_atom": 13, "magnetic_order": "none"}, "notes_on_the_results": {"notes": ["Part of Sb 5p lies far down, among the s bands, which pull its lower mark down to −9.3 eV, and can pull its centre too, which comes out at −3.08 eV, so neither is given as a value.", "The remaining notes are on the crystal's structure and ground state.", "Another structure of this formula, one built by analogy with a form of Li₃SbS₃, in space group Pna2_1, lies 11 meV per atom below the crystal."]}, "run_times": {"this_property": ["Our DFT code, r²SCAN single point with density of states (14 atoms, 4×4×4 k-mesh, 9×9×9 k-mesh for the density of states): 45 s on 16 vCPUs (Intel Xeon)."]}}